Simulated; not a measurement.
{"formula": "SrZnGa2Ge", "space_group": "Imm2", "property": "optical response and colour of a metal", "method": {"name": "r²SCAN", "program": "dft", "known_error": "In our tests on 21 metals, its reflectance near 633 nm missed the measured one by 4 percentage points in the median, but by 19 to 28 in copper, TiN and AuAl₂, and in an earlier test by 38 in VN."}, "notes": ["The spectrum is that of independent particles, without local fields or spin–orbit coupling. The free electrons' damping isn't calculated, but taken as 0.1 eV. The transitions between bands are smeared by 0.1 eV, and their lifetimes, which would smooth peaks and dips, are left out.", "A reflectance is a flat surface's at normal incidence, and the colour is that of its mirror reflection in daylight. They and ε are means over polarisations. The film is free-standing and has that mean ε, and the sunlight is AM1.5G. The sphere is far smaller than the wavelength, and a value for a range is a mean over photon energy.", "The lowest plasmon is taken as the first energy at which ε₁ rises through zero with an ε₂ under 2, or under 5 if that zero is sharp. The strongest peak of energy loss can lie far higher. Over 8 eV ε₁ often grazes zero, so the plasmon can be many eV wide, and another zero could have counted. Its energy hasn't been tested against measurement."], "values": {"unscreened_plasma_energy_of_free_electrons_eV": 3.94, "least_unscreened_plasma_energy_over_polarisations_eV": 2.92, "polarisation_of_plasmon_and_onset": "along a", "lowest_plasmon_eV": 13.21, "interband_onset_eV": null, "reflectance_percent": {"450 nm": 61, "550 nm": 58, "633 nm": 53, "650 nm": 54}, "permittivity_at_633_nm": {"ε1": 7.2, "ε2": 25}, "interband_ε2": {"0.5 eV": 56, "0.75 eV": 23, "1 eV": 18, "1.25 eV": 15, "1.5 eV": 21, "2 eV": 25, "3 eV": 19, "5 eV": 6.2}, "colour_CIELAB": {"L*": 80, "a*": -2, "b*": -3, "C*": 4}, "sunlight_absorbed_by_an_opaque_piece_percent": 42, "daylight_through_a_10_nm_film_percent": 15, "width_of_hyperbolic_range_eV": 0.14, "absorption_of_a_small_sphere_in_water_um2_per_um3": {"400 to 700 nm": 11, "700 to 1350 nm": 5.2}, "mean_interband_ε2_from_800_to_2500_nm": 22}, "structure": {"cell": {"a": 4.461, "b": 4.392, "c": 10.545}, "sites": [["Sr", "2a", 0, 0, 0], ["Zn", "2b", 0, 0.5, 0.2483], ["Ga", "2a", 0, 0, 0.6242], ["Ga", "2b", 0, 0.5, 0.7511], ["Ge", "2a", 0, 0, 0.3859]], "relaxed_in": "r²SCAN", "starting_structure": "a calculated one from the Alexandria database"}, "ground_state": {"method": "r²SCAN", "program": "dft", "energy_above_hull_meV_per_atom": 22, "magnetic_order": "none"}, "notes_on_the_results": {"notes": ["The free electrons' plasma energy is 3.94 eV (4.8 along a, 3.9 along b and 2.9 along c). The plasmon is given for light polarised along a, where the crystal conducts best. That polarisation's ε₁ first rises through zero at 1.42 eV, but with an ε₂ of 15 that is too damped to count as a plasmon. The lowest zero that is sharp, or has little loss, is the plasmon at 13.21 eV.", "Up to 8 eV, the mean ε₂ of the transitions between bands has a local peak of 29 at 2.3 eV. For light polarised along a, the ε₂ of the transitions between bands is already over 1 at 0.3 eV, the lowest energy that is looked at, so no onset is given. A clear window, in which it stays under 1 just above the plasmon, is looked for only where the plasmon lies under 5 eV.", "At 633 nm, depending on the polarisation, it reflects 52% along a, 50% along b and 59% along c, a contrast of 9 points.", "The absorption of a small sphere of it in water has no strong, clear peak between 0.5 and 5 eV, but rises to 69 μm² per μm³ by 5 eV. The sphere's plasmon needs ε₁ near −3.5 and a small ε₂.", "From 0.99 eV to 1.13 eV the crystal is hyperbolic: ε₁ is negative for one polarisation and positive for another, and in both larger in size than ε₂. The loss matters least at 1.06 eV, where ε is −21 + 18i along a, −3.3 + 21i along b and 19 + 16i along c. Its lower end is set by the positive ε₁, and just beyond it ε is 17 + 17i along c. Its upper end is set by the negative ε₁, and just beyond it ε is −16 + 16i along a."]}, "run_times": {"this_property": ["r²SCAN single point with independent-particle optics (5 atoms, 576 k-points, 68 bands, k·p interpolation between the k-points): 68 s on 4 vCPUs (AMD EPYC)."]}}